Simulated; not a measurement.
{"subject": "Diffusion of Ta along the Σ7 (321)[-111] symmetric tilt boundary of Mo (bcc)", "series": ["Solutes and the host's own atoms diffusing along the Σ7 (321)[-111] symmetric tilt boundary of Mo (bcc), in which the moving element changes", "Diffusion of Ta along grain boundaries of Mo (bcc), in which the boundary changes", "Diffusion of Ta along the Σ7 (321)[-111] symmetric tilt boundary of metals, in which the host changes"], "method": "Plane-wave PAW r²SCAN, at a cutoff of 450 eV, with no spin–orbit coupling, zero-point energy, tunnelling or entropy. The periodic cell has 150 sites and one defect, 9.3 Å from its images. Its size is fixed, as are the atoms at its second boundary, 12.9 Å away. The perfect crystal's cell has 128 sites, and meshes that are about as dense. A learned potential proposed the defect's forms and the hops between them, some of several atoms at once, within about 4.5 Å of the boundary. An optimiser of ours then relaxed on r²SCAN's forces the forms that might be lowest, and the forms and saddles of the lowest routes, aiming at 0.03 eV/Å, on 4 k-points and with a Gaussian smearing of 0.25 eV. Those runs had no spin. It passed by those of the host's hops that the potential, corrected by the case's DFT results, put about 0.3 eV or more under their route's top. For some lesser hop it found only a path that stays under the route's top, and no saddle. Hops in which atoms pass from site to site in a ring round the cell were left out. Each relaxed hop was traced from end to end, in steps that move no atom by more than about 1 Å, so a short one may have no points but its ends and its top. No frequencies were calculated. Each energy is a single point on 26 k-points, with a search for lower electronic states, extrapolated from a smearing of 0.15 eV. There the program solves a few k-points and interpolates to the rest, and the search's trials take a coarser mesh. The other methods are such single points on r²SCAN's deciding structures, on 26 k-points, scaled to their own volume of Mo: PBEsol (300 eV, lengths × 0.9932) and RPBE (300 eV, lengths × 1.008). Lengths, charges and moments are r²SCAN's. A route is a chain of hops that carries Ta on without end, at least partly along the named direction, and its migration barrier is its highest point over that defect's lowest form. A guest and its vacancy or extra atom travel together, within about half the cell's width, so routes on which they part are left out. Each activation energy counts from the lowest state in its own cell, so where the boundary binds the mover it can have a higher one than the crystal and still carry more. An activation energy adds the cost of forming that defect from the lowest state of Ta in the same cell, with the host's atoms taken from or given to the perfect crystal.", "known_errors": "In random cases without a gap, a second search, twice as hard and on another potential, changed the easiest direction's value by 0.03 eV on average (2% of the mean value), and by over 0.1 eV in 4 of 32, and the other direction's by 0.02 eV on average (1% of the mean value), and by over 0.1 eV in 3 of 32. In tests, mostly of metals' grain boundaries, a new search in a cell of about twice the area changed the easiest direction's value by 0.15 eV on average (8% of the mean value), and by over 0.1 eV in 7 of 12, and the other direction's by 0.13 eV on average (6% of the mean value), and by over 0.1 eV in 3 of 11. One ordered boundary or interface at 0 K isn't a real one, which is more disordered and has many routes.", "lab_check": "This sort missed its lab check, of activation energies in metals. Differences between guests in one metal were off by 0.41 eV, or 148% of their measured size. Differences between metals' self-diffusion were off by 0.50 eV, or 54% of their measured size. Most guests' measurements are of the triple product, which includes segregation, and were compared with the route's top over the guest in the perfect crystal. The median of three of our higher-energy boundaries stood for a polycrystal. Each was taken in its easiest direction, though a real polycrystal needs the harder ones too.", "clean_boundary": {"method": "r²SCAN", "crystal": "bcc", "sigma": 7, "disorientation_deg": 38.21, "energy_J_m2": 1.988, "excess_volume_A": 0.24, "work_of_separation_J_m2": 4.53, "roomiest_hole_radius_A": 2.08, "roomiest_hole_radius_in_the_bulk_A": 1.76, "repeat_in_coincidence_cells": 1, "found_by": "A search of 2,444 trials on interatomic potentials, ranked by the learned PET-MAD, varied the grains' slide, the boundary's number of atoms and its repeat, at the crystal's composition. r²SCAN relaxed the lowest candidates, and this is the lowest of those that ended soundly, or the simplest that ties with it."}, "doubts": ["Some of these results are doubtful; see the notes after them."], "in_the_perfect_crystal": [{"defect": "Ta on a site", "searched": {"PET-MAD": {"starts": 5, "forms": 1}, "r²SCAN": {"forms": 1}}, "forms": [{"form": "A", "Ta": {"neighbours_A": {"Mo": [2.75, 2.75, 2.75, 2.75, 2.75, 2.75, 2.75, 2.75, 3.15, 3.15, 3.15, 3.15, 3.15, 3.16]}, "next_atom_beyond_those_A": 4.46, "Voronoi_volume_A3": 15.9, "from_the_nearest_Mo_site_A": 0.0, "Bader_charge_e": 0.61}, "over_the_lowest_form_eV": {"r²SCAN": 0.0}}], "lowest_form_over_the_lowest_state_of_Ta_here_eV": {"r²SCAN": 0.0, "PBEsol": 0.0, "RPBE": 0.0}}, {"defect": "Ta in place of Mo, with one Mo vacancy", "searched": {"PET-MAD": {"starts": 25, "forms": 6, "paths": 16}, "r²SCAN": {"forms": 5, "paths": 3, "further_tops_looked_at": 1}}, "forms": [{"form": "A", "Ta": {"neighbours_A": {"Mo": [2.75, 2.75, 2.75, 2.75, 2.75, 2.75, 2.76, 2.77, 3.15, 3.15, 3.15, 3.15, 3.16, 3.16]}, "next_atom_beyond_those_A": 4.46, "Voronoi_volume_A3": 16.0, "from_the_nearest_Mo_site_A": 0.0, "Bader_charge_e": 0.61}, "emptiest_Mo_site_before_it_was_emptied": {"neighbours_A": {"Mo": [2.73, 2.73, 2.73, 2.73, 2.73, 2.73, 2.73, 2.73, 3.15, 3.15, 3.15, 3.15, 3.15, 3.15]}, "next_atom_beyond_those_A": 4.46, "Voronoi_volume_A3": 15.6}, "nearest_atom_to_that_site_now_A": 2.7, "Ta_to_that_A": 5.22, "over_the_lowest_form_eV": {"r²SCAN": 0.0}}, {"form": "B", "Ta": {"neighbours_A": {"Mo": [2.75, 2.75, 2.75, 2.75, 2.75, 2.75, 2.76, 2.76, 3.15, 3.15, 3.15, 3.15, 3.16, 3.16]}, "next_atom_beyond_those_A": 4.45, "Voronoi_volume_A3": 15.9, "from_the_nearest_Mo_site_A": 0.01, "Bader_charge_e": 0.62}, "emptiest_Mo_site_before_it_was_emptied": {"neighbours_A": {"Mo": [2.73, 2.73, 2.73, 2.73, 2.73, 2.73, 2.73, 2.73, 3.15, 3.15, 3.15, 3.15, 3.15, 3.15]}, "next_atom_beyond_those_A": 4.46, "Voronoi_volume_A3": 15.6}, "nearest_atom_to_that_site_now_A": 2.7, "Ta_to_that_A": 4.44, "over_the_lowest_form_eV": {"r²SCAN": 0.01}}, {"form": "C", "Ta": {"neighbours_A": {"Mo": [2.75, 2.75, 2.75, 2.75, 2.75, 2.75, 2.76, 2.76, 3.15, 3.15, 3.15, 3.16, 3.16, 3.16]}, "next_atom_beyond_those_A": 4.45, "Voronoi_volume_A3": 16.0, "from_the_nearest_Mo_site_A": 0.01, "Bader_charge_e": 0.61}, "emptiest_Mo_site_before_it_was_emptied": {"neighbours_A": {"Mo": [2.73, 2.73, 2.73, 2.73, 2.73, 2.73, 2.73, 2.73, 3.15, 3.15, 3.15, 3.15, 3.15, 3.15]}, "next_atom_beyond_those_A": 4.46, "Voronoi_volume_A3": 15.6}, "nearest_atom_to_that_site_now_A": 2.68, "Ta_to_that_A": 5.45, "over_the_lowest_form_eV": {"r²SCAN": 0.05}}, {"form": "D", "Ta": {"neighbours_A": {"Mo": [2.73, 2.73, 2.73, 2.76, 2.77, 2.77, 2.82, 3.1, 3.1, 3.1, 3.19, 3.19, 3.19]}, "next_atom_beyond_those_A": 4.37, "Voronoi_volume_A3": 17.7, "from_the_nearest_Mo_site_A": 0.08, "Bader_charge_e": 0.65}, "emptiest_Mo_site_before_it_was_emptied": {"neighbours_A": {"Mo": [2.73, 2.73, 2.73, 2.73, 2.73, 2.73, 2.73, 2.73, 3.15, 3.15, 3.15, 3.15, 3.15, 3.15]}, "next_atom_beyond_those_A": 4.46, "Voronoi_volume_A3": 15.6}, "nearest_atom_to_that_site_now_A": 2.65, "Ta_to_that_A": 2.65, "over_the_lowest_form_eV": {"r²SCAN": 0.06}}], "lowest_form_over_the_lowest_state_of_Ta_here_eV": {"r²SCAN": 3.06, "PBEsol": 2.98, "RPBE": 2.76}, "main_hops": [{"hop": 1, "between_forms": ["D", "D"], "atoms_that_move_A": [["Ta", 2.56]], "Ta_at_the_top": {"neighbours_A": {"Mo": [2.7, 2.7, 2.7, 2.7, 2.7, 2.7]}, "next_atom_beyond_those_A": 3.39, "Voronoi_volume_A3": 19.8, "Bader_charge_e": 0.66}, "top_over_its_two_ends_eV": {"r²SCAN": [1.34, 1.34]}, "top_over_the_lowest_form_eV": {"r²SCAN": 1.4}}, {"hop": 2, "between_forms": ["B", "D"], "atoms_that_move_A": [["Mo", 2.68]], "Mo_at_the_top": {"neighbours_A": {"Mo": [2.65, 2.66, 2.66, 2.7, 2.71, 2.71]}, "next_atom_beyond_those_A": 3.19, "Voronoi_volume_A3": 19.3, "Bader_charge_e": 0.11}, "top_over_its_two_ends_eV": {"r²SCAN": [1.41, 1.37]}, "top_over_the_lowest_form_eV": {"r²SCAN": 1.42}}], "lowest_route_in_any_direction": {"hops_in_a_repeat": 7, "repeat_A": 2.74, "highest_hop": 2, "migration_barrier_eV": {"r²SCAN": 1.42, "PBEsol": 1.32, "RPBE": 1.26}}}, {"defect": "Ta as an interstitial, or on a site beside an interstitial Mo atom", "not_calculated": "The learned potential put this defect's forms, and any routes that it found, over 1 eV above another's."}], "at_the_boundary": [{"defect": "Ta on a site", "searched": {"PET-MAD": {"starts": 26, "forms": 10}, "r²SCAN": {"forms": 2}}, "forms": [{"form": "A", "Ta": {"height_A": 0.82, "neighbours_A": {"Mo": [2.76, 2.76, 2.78, 2.81, 2.84, 2.98, 3.0, 3.08, 3.21, 3.21, 3.33, 3.35, 3.38]}, "next_atom_beyond_those_A": 3.51, "Voronoi_volume_A3": 18.7, "from_the_nearest_Mo_site_A": 0.15, "Bader_charge_e": 0.66}, "over_the_lowest_form_eV": {"r²SCAN": 0.0}}], "lowest_form_over_the_lowest_state_of_Ta_here_eV": {"r²SCAN": 0.0, "PBEsol": 0.0, "RPBE": 0.0}}, {"defect": "Ta in place of Mo, with one Mo vacancy", "searched": {"PET-MAD": {"starts": 292, "forms": 287, "paths": 587}, "r²SCAN": {"forms": 50, "paths": 34, "further_tops_looked_at": 30}}, "forms": [{"form": "A", "Ta": {"height_A": 0.69, "neighbours_A": {"Mo": [2.76, 2.79, 2.83, 2.96, 2.97, 2.98, 3.08, 3.14, 3.23, 3.29, 3.3, 3.32, 3.47, 3.54, 3.55]}, "next_atom_beyond_those_A": 4.19, "Voronoi_volume_A3": 19.9, "from_the_nearest_Mo_site_A": 0.33, "Bader_charge_e": 0.69}, "emptiest_Mo_site_before_it_was_emptied": {"height_A": 0.54, "neighbours_A": {"Mo": [2.5, 2.57, 2.64, 2.73, 2.73, 2.73, 2.77, 2.94, 3.05, 3.05, 3.09, 3.14]}, "next_atom_beyond_those_A": 3.86, "Voronoi_volume_A3": 15.5}, "nearest_atom_to_that_site_now_A": 2.23, "Ta_to_that_A": 2.5, "over_the_lowest_form_eV": {"r²SCAN": 0.0}}, {"form": "B", "Ta": {"height_A": 0.74, "neighbours_A": {"Mo": [2.74, 2.79, 2.79, 2.83, 2.89, 2.99, 3.03, 3.06, 3.2, 3.23, 3.24, 3.35, 3.4, 3.41]}, "next_atom_beyond_those_A": 3.56, "Voronoi_volume_A3": 18.6, "from_the_nearest_Mo_site_A": 0.25, "Bader_charge_e": 0.69}, "emptiest_Mo_site_before_it_was_emptied": {"height_A": 0.54, "neighbours_A": {"Mo": [2.5, 2.57, 2.64, 2.73, 2.73, 2.73, 2.77, 2.94, 3.05, 3.05, 3.09, 3.14]}, "next_atom_beyond_those_A": 3.86, "Voronoi_volume_A3": 15.5}, "nearest_atom_to_that_site_now_A": 2.22, "Ta_to_that_A": 4.37, "over_the_lowest_form_eV": {"r²SCAN": 0.09}}, {"form": "C", "Ta": {"height_A": 0.75, "neighbours_A": {"Mo": [2.73, 2.73, 2.78, 2.8, 2.82, 2.85, 2.9, 3.01, 3.05, 3.13, 3.21, 3.21]}, "next_atom_beyond_those_A": 3.68, "Voronoi_volume_A3": 18.0, "from_the_nearest_Mo_site_A": 0.14, "Bader_charge_e": 0.57}, "emptiest_Mo_site_before_it_was_emptied": {"height_A": 1.78, "neighbours_A": {"Mo": [2.5, 2.59, 2.65, 2.7, 2.73, 2.73, 2.76, 2.94, 3.05, 3.05, 3.1, 3.24]}, "next_atom_beyond_those_A": 3.7, "Voronoi_volume_A3": 15.7}, "nearest_atom_to_that_site_now_A": 2.2, "Ta_to_that_A": 2.69, "over_the_lowest_form_eV": {"r²SCAN": 0.61}}, {"form": "D", "Ta": {"height_A": 0.75, "neighbours_A": {"Mo": [2.66, 2.79, 2.81, 2.82, 2.84, 2.88, 2.89, 3.05, 3.07, 3.11, 3.2, 3.38]}, "next_atom_beyond_those_A": 3.7, "Voronoi_volume_A3": 18.9, "from_the_nearest_Mo_site_A": 0.17, "Bader_charge_e": 0.59}, "emptiest_Mo_site_before_it_was_emptied": {"height_A": 0.75, "neighbours_A": {"Mo": [2.69, 2.73, 2.73, 2.76, 2.76, 2.77, 2.79, 2.81, 3.14, 3.14, 3.14, 3.21, 3.24]}, "next_atom_beyond_those_A": 3.9, "Voronoi_volume_A3": 16.4}, "nearest_atom_to_that_site_now_A": 2.56, "Ta_to_that_A": 2.56, "over_the_lowest_form_eV": {"r²SCAN": 1.44}}, {"form": "E", "Ta": {"height_A": 0.73, "neighbours_A": {"Mo": [2.71, 2.77, 2.77, 2.8, 2.82, 2.83, 2.86, 3.03, 3.18, 3.2, 3.23, 3.27]}, "next_atom_beyond_those_A": 3.74, "Voronoi_volume_A3": 18.9, "from_the_nearest_Mo_site_A": 0.12, "Bader_charge_e": 0.62}, "emptiest_Mo_site_before_it_was_emptied": {"height_A": 0.75, "neighbours_A": {"Mo": [2.69, 2.73, 2.73, 2.76, 2.76, 2.77, 2.79, 2.81, 3.14, 3.14, 3.14, 3.21, 3.24]}, "next_atom_beyond_those_A": 3.9, "Voronoi_volume_A3": 16.4}, "nearest_atom_to_that_site_now_A": 2.61, "Ta_to_that_A": 2.62, "over_the_lowest_form_eV": {"r²SCAN": 1.45}}, {"form": "F", "Ta": {"height_A": 1.71, "neighbours_A": {"Mo": [2.56, 2.63, 2.67, 2.72, 2.74, 2.78, 2.85, 2.96, 3.08, 3.08, 3.12, 3.14, 3.27]}, "next_atom_beyond_those_A": 3.73, "Voronoi_volume_A3": 15.9, "from_the_nearest_Mo_site_A": 0.16, "Bader_charge_e": 0.56}, "emptiest_Mo_site_before_it_was_emptied": {"height_A": 0.75, "neighbours_A": {"Mo": [2.69, 2.73, 2.73, 2.76, 2.76, 2.77, 2.79, 2.81, 3.14, 3.14, 3.14, 3.21, 3.24]}, "next_atom_beyond_those_A": 3.9, "Voronoi_volume_A3": 16.4}, "nearest_atom_to_that_site_now_A": 2.52, "Ta_to_that_A": 5.08, "over_the_lowest_form_eV": {"r²SCAN": 1.63}}, {"form": "G", "Ta": {"height_A": 1.75, "neighbours_A": {"Mo": [2.57, 2.62, 2.72, 2.72, 2.73, 2.78, 2.86, 3.07, 3.07, 3.09]}, "next_atom_beyond_those_A": 3.25, "Voronoi_volume_A3": 17.6, "from_the_nearest_Mo_site_A": 0.08, "Bader_charge_e": 0.55}, "emptiest_Mo_site_before_it_was_emptied": {"height_A": 0.75, "neighbours_A": {"Mo": [2.69, 2.73, 2.73, 2.76, 2.76, 2.77, 2.79, 2.81, 3.14, 3.14, 3.14, 3.21, 3.24]}, "next_atom_beyond_those_A": 3.9, "Voronoi_volume_A3": 16.4}, "nearest_atom_to_that_site_now_A": 2.58, "Ta_to_that_A": 2.74, "over_the_lowest_form_eV": {"r²SCAN": 1.72}}, {"form": "H", "Ta": {"height_A": 1.74, "neighbours_A": {"Mo": [2.56, 2.62, 2.68, 2.73, 2.76, 2.79, 2.83, 2.93, 3.08, 3.13]}, "next_atom_beyond_those_A": 3.32, "Voronoi_volume_A3": 17.1, "from_the_nearest_Mo_site_A": 0.14, "Bader_charge_e": 0.47}, "emptiest_Mo_site_before_it_was_emptied": {"height_A": 2.34, "neighbours_A": {"Mo": [2.65, 2.69, 2.72, 2.73, 2.73, 2.81, 2.83, 3.05, 3.14, 3.15, 3.2, 3.25]}, "next_atom_beyond_those_A": 3.42, "Voronoi_volume_A3": 17.1}, "nearest_atom_to_that_site_now_A": 2.47, "Ta_to_that_A": 2.94, "over_the_lowest_form_eV": {"r²SCAN": 1.91}}], "lowest_form_over_the_lowest_state_of_Ta_here_eV": {"r²SCAN": 1.47, "PBEsol": 1.45, "RPBE": 1.36}, "main_hops": [{"hop": 1, "between_forms": ["E", "one that isn't listed"], "atoms_that_move_A": [["Mo", 2.75]], "Mo_at_the_top": {"height_A": 1.61, "neighbours_A": {"Mo": [2.52, 2.55, 2.67, 2.69, 2.69, 2.82, 3.07], "Ta": [2.91]}, "next_atom_beyond_those_A": 3.32, "Voronoi_volume_A3": 18.2, "Bader_charge_e": -0.03}, "top_over_the_lowest_form_eV": {"r²SCAN": 1.89}}, {"hop": 2, "between_forms": ["G", "C"], "atoms_that_move_A": [["Ta", 2.67]], "Ta_at_the_top": {"height_A": 1.6, "neighbours_A": {"Mo": [2.56, 2.58, 2.72, 2.72, 2.75, 2.84, 2.93, 3.01]}, "next_atom_beyond_those_A": 3.28, "Voronoi_volume_A3": 18.6, "Bader_charge_e": 0.55}, "top_over_its_two_ends_eV": {"r²SCAN": [0.25, 1.36]}, "top_over_the_lowest_form_eV": {"r²SCAN": 1.97}}, {"hop": 3, "between_forms": ["E", "D"], "atoms_that_move_A": [["Ta", 2.45]], "Ta_at_the_top": {"height_A": 0.67, "neighbours_A": {"Mo": [2.66, 2.69, 2.72, 2.76, 2.93, 2.94, 3.05, 3.13, 3.31]}, "next_atom_beyond_those_A": 3.5, "Voronoi_volume_A3": 20.3, "Bader_charge_e": 0.61}, "top_over_its_two_ends_eV": {"r²SCAN": [0.53, 0.54]}, "top_over_the_lowest_form_eV": {"r²SCAN": 1.98}}, {"hop": 4, "between_forms": ["H", "F"], "atoms_that_move_A": [["Mo", 2.43]], "Mo_at_the_top": {"height_A": 1.23, "neighbours_A": {"Mo": [2.63, 2.65, 2.75, 2.81, 2.88, 2.88]}, "next_atom_beyond_those_A": 3.23, "Voronoi_volume_A3": 20.3, "Bader_charge_e": 0.06}, "top_over_its_two_ends_eV": {"r²SCAN": [0.37, 0.65]}, "top_over_the_lowest_form_eV": {"r²SCAN": 2.28}}], "lowest_route_along_[-111]": {"hops_in_a_repeat": 5, "repeat_A": {"[-111]": 2.73, "[1-45]": 0.0}, "highest_hop": 3, "migration_barrier_eV": {"r²SCAN": 1.98, "PBEsol": 1.97, "RPBE": 1.8}}, "lowest_route_along_[1-45]": {"hops_in_a_repeat": 21, "repeat_A": {"[-111]": 0.91, "[1-45]": 6.81}, "highest_hop": 4, "migration_barrier_eV": {"r²SCAN": 2.28, "PBEsol": 2.2, "RPBE": 2.07}}}, {"defect": "Ta as an interstitial, or on a site beside an interstitial Mo atom", "searched": {"PET-MAD": {"starts": 221, "forms": 65, "paths": 632}, "r²SCAN": {"forms": 20, "paths": 8, "further_tops_looked_at": 4}}, "forms": [{"form": "A", "Ta": {"height_A": 0.92, "neighbours_A": {"Mo": [2.76, 2.76, 2.78, 2.84, 2.92, 2.95, 3.01, 3.1, 3.12, 3.19, 3.24, 3.31, 3.41]}, "next_atom_beyond_those_A": 3.54, "Voronoi_volume_A3": 18.9, "from_the_nearest_Mo_site_A": 0.06, "Bader_charge_e": 0.69}, "Mo_atom_farthest_off_a_site": {"height_A": 0.61, "neighbours_A": {"Mo": [2.28, 2.4, 2.52, 2.65, 2.68, 2.74, 2.92]}, "next_atom_beyond_those_A": 2.95, "Voronoi_volume_A3": 14.8, "from_the_nearest_Mo_site_A": 1.63}, "Ta_to_that_A": 3.1, "host_atoms_well_off_their_sites": 1, "over_the_lowest_form_eV": {"r²SCAN": 0.0}}, {"form": "B", "Ta": {"height_A": 0.87, "neighbours_A": {"Mo": [2.75, 2.76, 2.79, 2.8, 2.83, 2.95, 2.99, 3.11, 3.18, 3.21, 3.34, 3.35, 3.38]}, "next_atom_beyond_those_A": 3.63, "Voronoi_volume_A3": 18.7, "from_the_nearest_Mo_site_A": 0.1, "Bader_charge_e": 0.65}, "Mo_atom_farthest_off_a_site": {"height_A": 0.62, "neighbours_A": {"Mo": [2.29, 2.41, 2.51, 2.66, 2.68, 2.72, 2.85]}, "next_atom_beyond_those_A": 2.95, "Voronoi_volume_A3": 14.8, "from_the_nearest_Mo_site_A": 1.64}, "Ta_to_that_A": 5.57, "host_atoms_well_off_their_sites": 1, "over_the_lowest_form_eV": {"r²SCAN": 0.02}}, {"form": "C", "Ta": {"height_A": 0.92, "neighbours_A": {"Mo": [2.74, 2.75, 2.76, 2.83, 2.88, 2.96, 2.98, 3.16, 3.17, 3.2, 3.3, 3.31, 3.43]}, "next_atom_beyond_those_A": 3.46, "Voronoi_volume_A3": 18.8, "from_the_nearest_Mo_site_A": 0.09, "Bader_charge_e": 0.68}, "Mo_atom_farthest_off_a_site": {"height_A": 0.61, "neighbours_A": {"Mo": [2.28, 2.42, 2.5, 2.67, 2.69, 2.71, 2.84]}, "next_atom_beyond_those_A": 2.97, "Voronoi_volume_A3": 14.8, "from_the_nearest_Mo_site_A": 1.64}, "Ta_to_that_A": 3.3, "host_atoms_well_off_their_sites": 1, "over_the_lowest_form_eV": {"r²SCAN": 0.04}}, {"form": "D", "Ta": {"height_A": 0.73, "neighbours_A": {"Mo": [2.75, 2.78, 2.81, 2.86, 2.87, 2.88, 2.89, 2.9, 3.05, 3.13, 3.19, 3.2, 3.31, 3.38]}, "next_atom_beyond_those_A": 3.88, "Voronoi_volume_A3": 17.6, "from_the_nearest_Mo_site_A": 0.12, "Bader_charge_e": 0.67}, "Mo_atom_farthest_off_a_site": {"height_A": 0.62, "neighbours_A": {"Mo": [2.29, 2.41, 2.52, 2.66, 2.69, 2.73, 2.85]}, "next_atom_beyond_those_A": 2.96, "Voronoi_volume_A3": 14.9, "from_the_nearest_Mo_site_A": 1.64}, "Ta_to_that_A": 3.05, "host_atoms_well_off_their_sites": 1, "over_the_lowest_form_eV": {"r²SCAN": 0.08}}, {"form": "E", "Ta": {"height_A": 0.59, "neighbours_A": {"Mo": [2.6, 2.63, 2.67, 2.7, 2.73, 2.76, 2.77, 2.96, 2.99, 3.1, 3.1, 3.13, 3.17]}, "next_atom_beyond_those_A": 4.22, "Voronoi_volume_A3": 15.6, "from_the_nearest_Mo_site_A": 0.12, "Bader_charge_e": 0.53}, "Mo_atom_farthest_off_a_site": {"height_A": 0.62, "neighbours_A": {"Mo": [2.29, 2.42, 2.52, 2.65, 2.69, 2.85], "Ta": [2.7]}, "next_atom_beyond_those_A": 3.01, "Voronoi_volume_A3": 14.9, "from_the_nearest_Mo_site_A": 1.64}, "Ta_to_that_A": 2.7, "host_atoms_well_off_their_sites": 1, "over_the_lowest_form_eV": {"r²SCAN": 0.54}}, {"form": "F", "Ta": {"height_A": 0.61, "neighbours_A": {"Mo": [2.34, 2.45, 2.56, 2.69, 2.69, 2.74, 2.86, 2.98]}, "next_atom_beyond_those_A": 3.07, "Voronoi_volume_A3": 15.3, "from_the_nearest_Mo_site_A": 1.63, "Bader_charge_e": 0.26}, "over_the_lowest_form_eV": {"r²SCAN": 1.04}}, {"form": "G", "Ta": {"height_A": 0.48, "neighbours_A": {"Mo": [2.36, 2.55, 2.55, 2.68, 2.73, 2.75, 2.85, 2.93]}, "next_atom_beyond_those_A": 3.1, "Voronoi_volume_A3": 15.3, "from_the_nearest_Mo_site_A": 1.52, "Bader_charge_e": 0.3}, "host_atoms_well_off_their_sites": 1, "over_the_lowest_form_eV": {"r²SCAN": 1.08}}], "lowest_form_over_the_lowest_state_of_Ta_here_eV": {"r²SCAN": 1.69, "PBEsol": 1.68, "RPBE": 1.58}, "main_hops": [{"hop": 1, "between_forms": ["F", "G"], "atoms_that_move_A": [["Ta", 2.58], ["Mo", 0.81]], "Ta_at_the_top": {"height_A": 0.55, "neighbours_A": {"Mo": [2.42, 2.47, 2.54, 2.6, 2.61, 2.63]}, "next_atom_beyond_those_A": 2.95, "Voronoi_volume_A3": 15.7, "Bader_charge_e": 0.27}, "top_over_its_two_ends_eV": {"r²SCAN": [0.56, 0.52]}, "top_over_the_lowest_form_eV": {"r²SCAN": 1.61}}, {"hop": 2, "between_forms": ["F", "one that isn't listed"], "atoms_that_move_A": [["Mo", 2.72], ["Mo", 2.38], ["Ta", 2.35]], "Ta_at_the_top": {"height_A": 0.91, "neighbours_A": {"Mo": [2.49, 2.56, 2.66, 2.66, 2.68, 2.77, 2.78, 2.86, 3.02, 3.09]}, "next_atom_beyond_those_A": 3.19, "Voronoi_volume_A3": 15.7, "Bader_charge_e": 0.51}, "top_over_the_lowest_form_eV": {"r²SCAN": 3.19}}, {"hop": 3, "between_forms": ["D", "E"], "atoms_that_move_A": [["Mo", 3.12], ["Ta", 2.82], ["Mo", 2.57]], "Ta_at_the_top": {"height_A": 0.03, "neighbours_A": {"Mo": [2.49, 2.61, 2.66, 2.73, 2.78, 2.8, 2.9, 2.91, 3.16]}, "next_atom_beyond_those_A": 3.28, "Voronoi_volume_A3": 17.0, "Bader_charge_e": 0.51}, "top_over_its_two_ends_eV": {"r²SCAN": [3.13, 2.68]}, "top_over_the_lowest_form_eV": {"r²SCAN": 3.21}}], "lowest_route_along_[-111]": {"hops_in_a_repeat": 2, "repeat_A": {"[-111]": 2.73, "[1-45]": 0.0}, "highest_hop": 1, "migration_barrier_eV": {"r²SCAN": 1.61, "PBEsol": 1.59, "RPBE": 1.56}}, "lowest_route_along_[1-45]": {"highest_hop": 3, "migration_barrier_eV": {"r²SCAN": 3.21, "PBEsol": 3.16, "RPBE": 2.99}}}], "result": {"in the perfect crystal": {"carried_in_r²SCAN_by": "Ta in place of Mo, with one Mo vacancy", "activation_energy_eV": {"r²SCAN": 4.49, "PBEsol": 4.29, "RPBE": 4.02}}, "along [-111]": {"carried_in_r²SCAN_by": "Ta as an interstitial, or on a site beside an interstitial Mo atom", "activation_energy_eV": {"r²SCAN": 3.3, "PBEsol": 3.27, "RPBE": 3.13}}, "along [1-45]": {"carried_in_r²SCAN_by": "Ta in place of Mo, with one Mo vacancy", "activation_energy_eV": {"r²SCAN": 3.75, "PBEsol": 3.65, "RPBE": 3.43}}, "segregation_energy_eV_negative_if_bound": {"r²SCAN": -0.16, "PBEsol": -0.18, "RPBE": -0.16}, "easiest_top_over_the_lowest_state_in_the_perfect_crystal_eV": {"r²SCAN": 3.15, "PBEsol": 3.09, "RPBE": 2.98}, "easiest_direction_less_the_perfect_crystal_eV": {"r²SCAN": -1.19, "PBEsol": -1.03, "RPBE": -0.88}, "agreement": "The methods agree on the sign. In r²SCAN, PBEsol and RPBE the activation energy is lower along the boundary. They span 0.31 eV, or 26% of the largest.", "with_the_segregation_energy_counted": {"about": "That difference plus the segregation energy is the change in the activation energy of the flux of Ta, while it's dilute and in equilibrium with the perfect crystal. A strongly bound one soon fills its sites, and then gains less.", "easiest_direction_less_the_perfect_crystal_eV": {"r²SCAN": -1.34, "PBEsol": -1.2, "RPBE": -1.04}, "agreement": "The methods agree on the sign. In r²SCAN, PBEsol and RPBE that flux has a lower activation energy along the boundary. They span 0.30 eV, or 22% of the largest."}, "log10_rates": {"about": "The common logarithm of (kT/h) exp(−E/kT), per second, with that activation energy as E. The prefactor is assumed, and entropies and correlation are left out, so it may be off by a few powers of ten.", "at_100_C": {"easiest direction": {"r²SCAN": -31.7, "PBEsol": -31.3, "RPBE": -29.4, "spread": 2.3}, "perfect crystal": {"r²SCAN": -47.8, "PBEsol": -45.1, "RPBE": -41.4, "spread": 6.4}}, "at_400_C": {"easiest direction": {"r²SCAN": -11.6, "PBEsol": -11.3, "RPBE": -10.3, "spread": 1.3}, "perfect crystal": {"r²SCAN": -20.5, "PBEsol": -19.0, "RPBE": -17.0, "spread": 3.5}}}}, "structures": {"of": "Ta as an interstitial, or on a site beside an interstitial Mo atom, at the boundary, relaxed in r²SCAN", "cell_A": [[7.2764, 6.8065, 0.0], [-6.3669, 6.8065, 0.0], [0.0, 0.0, 25.7458]], "boundary_at_z_A": 12.87, "symbols": "Mo Mo Mo Mo Mo Mo Mo Mo Mo Mo Mo Mo Mo Mo Mo Mo Mo Mo Mo Mo Mo Mo Mo Mo Mo Mo Mo Mo Mo Mo Mo Mo Mo Mo Mo Mo Mo Mo Mo Mo Mo Mo Mo Mo Mo Mo Mo Mo Mo Mo Mo Mo Mo Mo Mo Mo Mo Mo Mo Mo Mo Mo Mo Mo Mo Mo Mo Mo Mo Mo Mo Mo Mo Mo Mo Mo Mo Mo Mo Mo Mo Mo Mo Mo Mo Mo Mo Mo Mo Mo Mo Mo Mo Mo Mo Mo Mo Mo Mo Mo Mo Mo Mo Mo Mo Mo Mo Mo Mo Mo Mo Mo Mo Mo Mo Mo Mo Mo Mo Mo Mo Mo Mo Mo Mo Mo Mo Mo Mo Mo Mo Mo Mo Mo Mo Mo Mo Mo Mo Mo Mo Mo Mo Mo Mo Mo Mo Mo Mo Mo Ta", "lowest_form_A": [[-1.8, 7.96, 0.54], [-2.78, 10.48, 0.94], [-3.6, 8.12, 23.96], [-3.68, 12.5, 25.0], [1.83, 1.16, 0.54], [0.86, 3.67, 0.94], [0.04, 1.31, 23.96], [-0.04, 5.7, 25.0], [0.92, 7.96, 0.54], [-0.05, 10.48, 0.94], [-0.87, 8.12, 23.96], [-0.95, 12.5, 25.0], [3.65, 7.96, 0.54], [2.68, 10.48, 0.94], [1.86, 8.12, 23.96], [1.78, 12.5, 25.0], [6.38, 7.96, 0.54], [5.41, 10.48, 0.94], [4.58, 8.12, 23.96], [4.51, 12.5, 25.0], [-3.65, 12.81, 2.02], [-3.65, 8.5, 2.88], [-1.82, 10.89, 3.6], [-2.75, 13.32, 4.5], [-2.74, 8.96, 5.32], [-3.64, 11.38, 6.13], [-3.64, 7.0, 7.0], [-1.8, 9.43, 7.81], [-2.72, 11.88, 8.59], [-2.7, 7.49, 9.5], [-3.68, 9.88, 10.16], [-1.81, 12.43, 10.97], [-3.68, 12.57, 13.46], [-2.84, 9.91, 14.47], [-1.82, 7.56, 15.01], [-1.81, 11.97, 15.86], [-3.7, 9.51, 16.72], [-2.74, 7.08, 17.47], [-2.73, 11.48, 18.32], [-1.82, 9.04, 19.13], [-1.82, 13.41, 19.96], [-3.64, 10.98, 20.83], [-2.73, 8.57, 21.6], [-2.74, 12.9, 22.46], [-1.83, 10.53, 23.43], [-0.01, 6.0, 2.02], [-0.01, 1.69, 2.88], [1.82, 4.08, 3.6], [0.89, 6.52, 4.5], [0.89, 2.15, 5.33], [-0.01, 4.58, 6.15], [-0.01, 0.21, 7.0], [1.8, 2.63, 7.81], [0.9, 5.06, 8.63], [0.91, 0.7, 9.52], [-0.01, 3.11, 10.47], [1.8, 5.52, 11.05], [1.88, 1.16, 12.1], [-0.02, 5.68, 13.43], [0.9, 3.17, 13.89], [1.77, 0.79, 14.96], [1.78, 5.15, 15.86], [-0.04, 2.73, 16.55], [0.89, 0.27, 17.45], [0.89, 4.66, 18.31], [1.79, 2.23, 19.14], [1.81, 6.6, 19.96], [-0.01, 4.18, 20.83], [0.9, 1.76, 21.6], [0.9, 6.1, 22.46], [1.81, 3.72, 23.43], [-0.92, 12.81, 2.02], [-0.92, 8.5, 2.87], [0.91, 10.89, 3.61], [-0.02, 13.32, 4.5], [-0.01, 8.96, 5.32], [-0.9, 11.38, 6.14], [-0.91, 7.02, 7.0], [0.92, 9.44, 7.84], [0.02, 11.86, 8.64], [0.02, 7.5, 9.51], [-0.79, 9.88, 10.34], [0.89, 12.33, 11.07], [0.97, 7.9, 12.08], [-0.96, 12.51, 13.43], [-1.76, 7.93, 12.05], [0.9, 7.61, 14.96], [0.9, 11.92, 15.79], [-0.89, 9.52, 16.64], [0.0, 7.1, 17.48], [0.0, 11.46, 18.3], [0.91, 9.04, 19.12], [0.9, 13.4, 19.96], [-0.91, 10.98, 20.83], [-0.0, 8.57, 21.6], [-0.01, 12.9, 22.46], [0.9, 10.53, 23.43], [1.81, 12.81, 2.02], [1.81, 8.5, 2.87], [3.64, 10.89, 3.61], [2.71, 13.32, 4.51], [2.72, 8.96, 5.34], [1.82, 11.38, 6.15], [1.81, 7.02, 7.0], [3.63, 9.45, 7.88], [2.74, 11.86, 8.67], [2.73, 7.54, 9.51], [1.86, 9.89, 10.5], [3.61, 12.33, 11.09], [3.7, 7.94, 12.13], [1.76, 12.49, 13.41], [2.78, 9.96, 13.82], [3.63, 7.65, 14.97], [3.62, 11.92, 15.79], [1.79, 9.54, 16.55], [2.72, 7.11, 17.46], [2.72, 11.46, 18.28], [3.63, 9.05, 19.09], [3.63, 13.4, 19.96], [1.82, 10.98, 20.82], [2.73, 8.57, 21.6], [2.72, 12.9, 22.46], [3.63, 10.53, 23.43], [4.54, 12.81, 2.02], [4.54, 8.5, 2.88], [6.36, 10.89, 3.61], [5.44, 13.32, 4.5], [5.44, 8.96, 5.34], [4.54, 11.38, 6.16], [4.54, 7.03, 7.0], [6.35, 9.45, 7.88], [5.46, 11.85, 8.67], [5.47, 7.54, 9.52], [4.56, 9.91, 10.51], [6.35, 12.31, 11.09], [6.45, 7.95, 12.11], [4.51, 12.51, 13.42], [5.47, 9.96, 13.83], [6.34, 7.64, 14.93], [6.36, 11.92, 15.8], [4.52, 9.55, 16.54], [5.46, 7.11, 17.45], [5.45, 11.46, 18.28], [6.35, 9.04, 19.1], [6.36, 13.41, 19.96], [4.55, 10.98, 20.82], [5.45, 8.57, 21.59], [5.45, 12.9, 22.46], [6.36, 10.53, 23.43], [-2.66, 10.44, 12.26], [-0.0, 9.94, 13.79]], "top_of_the_easiest_route_A": [[-1.8, 7.96, 0.54], [-2.78, 10.48, 0.94], [-3.6, 8.12, 23.96], [-3.68, 12.5, 25.0], [1.83, 1.16, 0.54], [0.86, 3.67, 0.94], [0.04, 1.31, 23.96], [-0.04, 5.7, 25.0], [0.92, 7.96, 0.54], [-0.05, 10.48, 0.94], [-0.87, 8.12, 23.96], [-0.95, 12.5, 25.0], [3.65, 7.96, 0.54], [2.68, 10.48, 0.94], [1.86, 8.12, 23.96], [1.78, 12.5, 25.0], [6.38, 7.96, 0.54], [5.41, 10.48, 0.94], [4.58, 8.12, 23.96], [4.51, 12.5, 25.0], [-3.66, 12.81, 2.02], [-3.66, 8.5, 2.87], [-1.83, 10.89, 3.61], [-2.76, 13.32, 4.5], [-2.75, 8.96, 5.32], [-3.66, 11.38, 6.14], [-3.67, 7.01, 6.99], [-1.86, 9.45, 7.87], [-2.75, 11.85, 8.66], [-2.78, 7.54, 9.52], [-3.67, 9.89, 10.46], [-1.91, 12.29, 11.08], [-1.84, 7.95, 12.14], [-3.68, 12.48, 13.42], [-2.63, 9.94, 13.86], [-1.82, 7.62, 14.96], [-1.81, 11.92, 15.8], [-3.6, 9.53, 16.63], [-2.71, 7.1, 17.48], [-2.7, 11.47, 18.3], [-1.8, 9.05, 19.12], [-1.81, 13.4, 19.96], [-3.62, 10.98, 20.83], [-2.72, 8.57, 21.6], [-2.73, 12.91, 22.46], [-1.82, 10.53, 23.43], [-0.02, 6.01, 2.02], [-0.02, 1.69, 2.87], [1.81, 4.08, 3.6], [0.88, 6.52, 4.5], [0.88, 2.15, 5.31], [-0.02, 4.58, 6.12], [-0.03, 0.19, 6.99], [1.83, 2.63, 7.79], [0.91, 5.11, 8.59], [0.9, 0.64, 9.49], [0.04, 3.06, 10.01], [1.73, 5.5, 11.06], [1.73, 1.17, 12.11], [0.01, 5.78, 13.52], [1.14, 3.18, 14.25], [1.88, 0.76, 14.97], [1.85, 5.16, 15.86], [0.01, 2.71, 16.64], [0.92, 0.29, 17.46], [0.93, 4.66, 18.32], [1.83, 2.24, 19.12], [1.83, 6.6, 19.97], [0.01, 4.17, 20.84], [0.92, 1.76, 21.6], [0.91, 6.1, 22.46], [1.82, 3.72, 23.43], [-0.93, 12.81, 2.02], [-0.93, 8.5, 2.87], [0.89, 10.89, 3.61], [-0.04, 13.31, 4.5], [-0.04, 8.97, 5.34], [-0.94, 11.38, 6.16], [-0.95, 7.03, 6.99], [0.88, 9.45, 7.89], [-0.03, 11.84, 8.67], [-0.02, 7.57, 9.51], [-0.94, 9.9, 10.51], [0.86, 12.27, 11.08], [0.93, 7.95, 12.11], [-0.95, 12.45, 13.42], [0.03, 9.95, 13.84], [0.92, 7.64, 14.96], [0.92, 11.94, 15.79], [-0.91, 9.54, 16.56], [0.02, 7.12, 17.47], [0.02, 11.47, 18.28], [0.91, 9.05, 19.1], [0.92, 13.41, 19.96], [-0.9, 10.98, 20.83], [0.01, 8.57, 21.6], [0.0, 12.91, 22.46], [0.9, 10.53, 23.43], [1.8, 12.81, 2.02], [1.8, 8.5, 2.88], [3.62, 10.89, 3.61], [2.69, 13.32, 4.5], [2.69, 8.96, 5.34], [1.79, 11.37, 6.16], [1.8, 7.03, 7.0], [3.6, 9.44, 7.88], [2.71, 11.84, 8.66], [2.71, 7.51, 9.55], [1.82, 9.89, 10.51], [3.6, 12.33, 11.06], [3.64, 7.91, 12.12], [1.83, 12.47, 13.4], [2.68, 9.95, 13.87], [3.64, 7.59, 14.96], [3.63, 11.96, 15.83], [1.81, 9.55, 16.56], [2.74, 7.1, 17.46], [2.74, 11.47, 18.3], [3.64, 9.04, 19.12], [3.65, 13.41, 19.96], [1.83, 10.98, 20.83], [2.73, 8.57, 21.59], [2.73, 12.91, 22.46], [3.63, 10.53, 23.43], [4.53, 12.81, 2.02], [4.52, 8.5, 2.88], [6.35, 10.89, 3.6], [5.42, 13.33, 4.5], [5.41, 8.95, 5.32], [4.51, 11.38, 6.13], [4.51, 7.0, 7.01], [6.31, 9.42, 7.75], [5.42, 11.87, 8.59], [5.42, 7.48, 9.5], [4.56, 9.9, 10.45], [6.32, 12.49, 10.94], [6.33, 7.77, 12.02], [4.57, 12.44, 13.39], [5.33, 9.93, 14.28], [6.39, 7.59, 14.94], [6.38, 11.95, 15.87], [4.53, 9.53, 16.64], [5.48, 7.09, 17.45], [5.47, 11.47, 18.32], [6.37, 9.04, 19.12], [6.38, 13.41, 19.97], [4.56, 10.98, 20.83], [5.46, 8.57, 21.6], [5.46, 12.9, 22.46], [6.36, 10.53, 23.43], [-0.48, 3.5, 12.32]]}, "notes_on_the_results": {"doubts": ["For Ta as an interstitial, or on a site beside an interstitial Mo atom, at the boundary: its highest hop along [1-45] moves 3 atoms at once, by 8.5 Å in all, in a cell only 9.3 Å wide, so its barrier may depend on that width."]}, "run_times": ["search for forms and paths on the learned potential PET-MAD, 31 runs (127 to 151 atoms): 2 to 3,267 s each on 8 vCPUs (AMD EPYC, AMD EPYC 9755, Intel Xeon).", "search for forms and paths on the learned potential PET-MAD, 4 runs (149 to 151 atoms): 20 to 3,993 s each on 16 vCPUs (AMD EPYC, AMD EPYC 9755).", "force constants on the learned potential PET-MAD, from which DFT's optimiser starts, 39 runs (149 to 151 atoms): 34 to 302 s each on 8 vCPUs (AMD EPYC, AMD EPYC 9755, Intel Xeon).", "r²SCAN relaxations of forms, paths and saddles in the DFT code, 47 runs (149 to 151 atoms): 11 to 222 s each on one H100.", "r²SCAN single point, with a search for lower electronic states, in the DFT code, 30 runs (127 to 151 atoms): 33 to 53 s each on one H100.", "PBEsol stresses of the perfect crystal, for its lattice, in the DFT code (1 atoms): 5 s on 16 vCPUs (AMD EPYC).", "PBEsol single point, with a search for lower electronic states, in the DFT code, 14 runs (127 to 151 atoms): 20 to 30 s each on one H100.", "RPBE stresses of the perfect crystal, for its lattice, in the DFT code (1 atoms): 4 s on 16 vCPUs (AMD EPYC).", "RPBE single point, with a search for lower electronic states, in the DFT code, 14 runs (127 to 151 atoms): 17 to 29 s each on one H100.", "r²SCAN relaxations of forms, paths and saddles in the DFT code, 9 runs (127 to 149 atoms): 218 to 2,971 s each on 8 vCPUs (AMD EPYC, AMD EPYC 9755, Intel Xeon 6975P-C).", "r²SCAN single point, with a search for lower electronic states, in the DFT code, 2 runs (128 to 150 atoms): 265 to 811 s each on 16 vCPUs (AMD EPYC).", "PBEsol single point, with a search for lower electronic states, in the DFT code, 2 runs (128 to 150 atoms): 143 to 310 s each on 16 vCPUs (AMD EPYC).", "RPBE single point, with a search for lower electronic states, in the DFT code, 2 runs (128 to 150 atoms): 108 to 314 s each on 16 vCPUs (AMD EPYC)."]}